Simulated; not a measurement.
{"formula": "TiNbMn2", "space_group": "P4/mmm", "property": "orbital make-up of the electronic states", "method": {"name": "r²SCAN, with Löwdin's projections of the states", "program": "our DFT code", "known_error": "In our tests on 61 crystals, our DFT code and VASP agreed within 0.05 eV on a centre and 1 point on a share nine times in ten, but another choice of orbitals often changes a share by 10 to 60% of itself, and typically moves a centre by 0.1 eV, or by 0.3 for an early metal's d and 0.7 for a metal's p."}, "notes": ["Our DFT code projects the states on free atoms' orbitals, made orthogonal by Löwdin's method, and our own script averages over energy, so counts and shares are approximate.", "A shell's centre is the mean energy of the middle 80% of its filled states, over all its element's atoms, and its marks are the means around their 10% and 90% points. Its count includes its share of the bonds, so a formally empty shell has one too.", "Energies are from the Fermi level, and states are counted down to −12 eV, or −17 for Ti 3d and Nb 4d. A shell may have gaps between its marks, so its centre is a mean and needn't be a level. Weight in a distant band can pull a mark far out, and the centre too.", "Densities of states are of both spins, and are converged to about 5%, except beside narrow peaks and in dips. Those at the Fermi level are averaged over about 0.1 eV, so beside a steep edge they take in its tail.", "The rest of the states lies in shells that aren't named, such as most elements' outer s, or in no orbital, as between the atoms. Most metals' empty p shells aren't projected on, so their neighbours' counts and shares take in part of that weight.", "The remaining notes are on the crystal's structure and ground state.", "r²SCAN can give a metal moments that are too large, or that the real one lacks, and can choose the wrong order."], "structure": {"cell": {"a": 3.02, "c": 6.022}, "sites": [["Ti", "1a", 0, 0, 0], ["Nb", "1b", 0, 0, 0.5], ["Mn", "2h", 0.5, 0.5, 0.2487]], "relaxed_in": "r²SCAN", "starting_structure": "a calculated one from the Open Quantum Materials Database"}, "values": {"filled_shells": {"Ti 3d": {"electrons_per_atom": 2.9, "centre_eV": -1.71, "lower_mark_eV": -3.4, "upper_mark_eV": -0.5}, "Nb 4d": {"electrons_per_atom": 4.4, "centre_eV": -2.54, "lower_mark_eV": -4.0, "upper_mark_eV": -0.9}, "Mn 3d": {"electrons_per_atom": 6.0, "centre_eV": -1.59, "lower_mark_eV": -3.1, "upper_mark_eV": -0.5}}, "states_at_the_fermi_level_per_eV_per_atom": 0.5, "mean_states_per_eV_per_atom_in_ranges_from_the_fermi_level": {"−1.5 to 0 eV": 1.56, "−0.3 to 0 eV": 0.78, "0 to 0.3 eV": 0.45, "0 to 1.5 eV": 0.68}, "shares_at_the_fermi_level_percent": {"Mn 3d": 55, "Ti 3d": 14, "Nb 4d": 10, "the rest": 20}, "states_at_the_fermi_level_per_eV_per_atom_of_its_element": {"Ti 3d": 0.29, "Nb 4d": 0.2, "Mn 3d": 0.55}}, "ground_state": {"method": "r²SCAN", "program": "our DFT code", "energy_above_hull_meV_per_atom": 50, "magnetic_order": "ferrimagnetic"}, "notes_on_the_results": {"notes": ["Within 1.5 eV of the Fermi level the density of states, per eV and atom and averaged over about 0.1 eV, is highest (2.34) at −1.20 eV. It stays above half of that from −2.28 to −0.43 eV, which reaches beyond those 1.5 eV. Within 1.5 eV of the Fermi level it is lowest (0.28) at +0.65 eV.", "The remaining notes are on the crystal's structure and ground state.", "Another structure of this formula, one built by analogy with a form of TiTaMn₂, in space group Fm-3m, lies 14 meV per atom below the crystal."]}, "run_times": {"this_property": ["Our DFT code, r²SCAN single point with density of states (4 atoms, 864 k-points, 5,324-point k-mesh for the density of states, spin-polarised): 1.8 min on 4 vCPUs (Intel Xeon)."]}}